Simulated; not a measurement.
{"formula": "TiRh", "space_group": "P4/mmm", "property": "magnetic ordering temperature, exchange couplings and magnons", "method": {"name": "r²SCAN linear response, with a classical Monte Carlo", "program": "The DFT code and UppASD 6.0.2"}, "notes": ["The spins are turned slightly, with all the electrons free to relax, and the energy is mapped on E = −Σ J e·e over pairs of unit vectors, so a positive J favours parallel spins.", "The Curie–Weiss temperature is much rougher than an ordering temperature, and can have the wrong sign where couplings compete.", "A coupling's neighbours are the number of such pairs that an atom of its first site has, on average.", "The remaining notes are on the crystal's structure and ground state.", "A real form can lie above another if it is made at high pressure or temperature. DFT can also misrank two forms, as r²SCAN puts rutile above anatase, and hcp Co above bcc."], "caution": "Some of these results are doubtful; see the notes after them.", "structure": {"cell": {"a": 2.945, "c": 3.395}, "sites": [["Ti", "1a", 0, 0, 0], ["Rh", "1d", 0.5, 0.5, 0.5]], "relaxed_in": "r²SCAN", "starting_structure": "a calculated one from the Materials Project"}, "values": {"neel_temperature_K": 87, "mean_field_temperature_K": 117, "curie_weiss_temperature_K": 74, "model_keeps_the_order": true, "magnon_bandwidth_meV": 309, "fastest_magnon_speed_km_per_s": null, "mean_spins_with_what_they_induce_μB": {"Ti": 0.34}, "chief_couplings": [{"pair": "Ti–Ti", "distance_Å": 2.94, "neighbours": 4, "spins": "parallel", "J_meV": 6.37}, {"pair": "Ti–Ti", "distance_Å": 3.4, "neighbours": 2, "spins": "opposed", "J_meV": -1.29}, {"pair": "Ti–Ti", "distance_Å": 4.16, "neighbours": 4, "spins": "parallel", "J_meV": -0.02}, {"pair": "Ti–Ti", "distance_Å": 4.49, "neighbours": 8, "spins": "opposed", "J_meV": 0.32}, {"pair": "Ti–Ti", "distance_Å": 5.37, "neighbours": 8, "spins": "opposed", "J_meV": -0.4}, {"pair": "Ti–Ti", "distance_Å": 6.58, "neighbours": 8, "spins": "parallel", "J_meV": -0.42}, {"pair": "Ti–Ti", "distance_Å": 7.41, "neighbours": 16, "spins": "opposed", "J_meV": -0.13}, {"pair": "Ti–Ti", "distance_Å": 7.41, "neighbours": 8, "spins": "parallel", "J_meV": 0.12}]}, "ground_state": {"method": "r²SCAN", "program": "dft", "energy_above_hull_meV_per_atom": 24, "magnetic_order": "antiferromagnetic", "kind_of_order_is_decided_in_this_method": false}, "notes_on_the_results": {"notes": ["In this calculation it is a metal.", "All of one atom's couplings add up to: Ti +30.4 meV. In such a sum each counts as positive where it favours this order. The model fades them out between 12 and 24 Å, and each sum is of the faded ones, though the chief couplings are given whole. In the model, parallel spins lie 5.6 meV per spin above this order, with the structure held.", "In the model this order is stable against every small turn, so no spiral, canting or other order lies lower.", "Moments this small change their size as they turn, which the model leaves out, so the temperatures may be wrong by a factor of two or more.", "The magnons are from linear spin-wave theory without anisotropy. The higher magnons would be broadened by the electrons' spin flips. The model holds these small moments at a fixed size, so its magnons may be far off.", "The response is on a k-mesh of 1,600 points, with a smearing of 0.1 eV.", "A metal's distant couplings converge slowly. In our test on 142 metals of up to 16 atoms, by the force theorem, a k-mesh 1.5 times as fine, with the couplings faded out by 36 Å, changed the mean-field temperature by a median 1%. It changed those stiffnesses and magnon speeds that we would give as values by a median 3%, and one in ten by over 14%, and it reversed the order's stability against small turns in 9 of the metals.", "The state that began with all its spins parallel has lost its moments, and lies 2.3 meV per spin above this order in r²SCAN, which is far less than parallel spins do in the model. The long magnons' speed rests on that energy, so the model's, 27 km/s, isn't given as a value.", "The remaining notes are on the crystal's structure and ground state.", "The crystal lies 24 meV per atom above another structure of this formula, one built by analogy with a form of ZrRh, in space group Cmcm.", "The magnetic order is undecided, since the lowest states are too close to rank with confidence. DFT often gives a metal weak moments that the real one lacks, so this one's may not be real."]}, "run_times": {"this_property": ["r²SCAN single point (4 atoms, 256 k-points, spin-polarised, light settings): 3 s on 4 vCPUs (AMD EPYC).", "r²SCAN single point with exchange couplings (4 atoms, 1,600 k-points, spin-polarised): 7.2 min on 4 vCPUs (Intel Xeon).", "UppASD, classical Heisenberg Monte Carlo temperature scan with the model's ground state and spin waves (2 spins and 2,002 couplings per cell, supercells of some thousands of spins): 5.8 min on 4 vCPUs (AMD EPYC).", "Together these used 52 vCPU-minutes."]}}